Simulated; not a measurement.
{"series": "The resistivity of foreign atoms between the sites of Ti5Si3", "what_changes": "the foreign element", "about": "These values are gathered from the members' own records, and the series may have further members that aren't given here. A pair of members is compared in the methods that have both. The methods disagree on it if two put it in opposite orders, each by more than any stated margin, and it's otherwise too close to tell if one is within that margin. Signs are counted likewise. A percentage is null where the mean size is within the margin. Agreement between methods doesn't show that they're right.", "quantities": [{"quantity": "the added resistivity in the dilute limit, in µΩ·cm per at.%, as a mean over directions", "methods_and_checks": ["The cold residual resistivity of a lone relaxed defect, by plane-wave PAW DFT, with no spin–orbit coupling. This method passed its lab check on elemental metals. The main method differed from the measured residual resistivities of 67 solutes and vacancies, in 12 elemental metals, by 30% on average, where our limit for passing is 35%. The 6 vacancies were off by a factor of 1.6 on average (5 too high), and the 12 solutes in cobalt by a factor of 1.6 on average (11 too low). The worst was a magnetic solute, too low by a factor of 4.9 in r²SCAN, but within a quarter in three other functionals. The main method differed from 6 less certain values, among them Ru's only two, by a factor of 2.3 on average. We found no measurement for Rh, Ir or a compound."], "members": [{"member": "C", "note": "Defects add very much in this crystal, as they do in semimetals. The value is only the slope at vanishing concentration, with the pure, cold crystal's Fermi level. A whole at.% would shift and blur the bands, and may add far less, as it may at room temperature.", "r²SCAN": 24.7, "PBEsol": 23.6, "RPBE": 24.6, "LAK": 25.7}, {"member": "N", "note": "Defects add very much in this crystal, as they do in semimetals. The value is only the slope at vanishing concentration, with the pure, cold crystal's Fermi level. A whole at.% would shift and blur the bands, and may add far less, as it may at room temperature. The small cell's value is 16% higher, so the large one's may not have converged.", "r²SCAN": 17.4, "PBEsol": 17.0, "RPBE": 17.4, "LAK": 17.9}, {"member": "O", "note": "Defects add very much in this crystal, as they do in semimetals. The value is only the slope at vanishing concentration, with the pure, cold crystal's Fermi level. A whole at.% would shift and blur the bands, and may add far less, as it may at room temperature. The small cell's value is 16% higher, so the large one's may not have converged.", "r²SCAN": 12.4, "PBEsol": 12.6, "RPBE": 12.6, "LAK": 12.9}, {"member": "Cl", "note": "Defects add very much in this crystal, as they do in semimetals. The value is only the slope at vanishing concentration, with the pure, cold crystal's Fermi level. A whole at.% would shift and blur the bands, and may add far less, as it may at room temperature.", "r²SCAN": 25.9, "PBEsol": 25.9, "RPBE": 26.3, "LAK": 26.1}], "agreement": {"margin": 0.1, "all methods": {"on_each_member's_sign": {"agree": 4, "disagree": 0}, "on_each_pair's_order": {"agree": 6, "disagree": 0}}, "PBEsol against r²SCAN": {"on_each_member's_sign": {"agree": 4, "disagree": 0}, "on_each_pair's_order": {"agree": 6, "disagree": 0}, "mean_difference": -0.325, "mean_absolute_difference_as_percent_of_the_mean_size": 2.1, "mean_absolute_difference_in_changes_between_members_as_percent_of_their_mean_size": 9.0}, "RPBE against r²SCAN": {"on_each_member's_sign": {"agree": 4, "disagree": 0}, "on_each_pair's_order": {"agree": 6, "disagree": 0}, "mean_difference": 0.125, "mean_absolute_difference_as_percent_of_the_mean_size": 0.9, "mean_absolute_difference_in_changes_between_members_as_percent_of_their_mean_size": 3.6}, "LAK against r²SCAN": {"on_each_member's_sign": {"agree": 4, "disagree": 0}, "on_each_pair's_order": {"agree": 6, "disagree": 0}, "mean_difference": 0.55, "mean_absolute_difference_as_percent_of_the_mean_size": 2.7, "mean_absolute_difference_in_changes_between_members_as_percent_of_their_mean_size": 5.0}}}]}